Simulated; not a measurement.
{"material": "AlN with Mg on 8.33% of the cation sites and Si on 8.33% of the cation sites, as a (0001) film at +2% biaxial strain", "wanted": "its permittivity, stiffness and piezoelectric constants", "series": ["AlN with 4 Mg on cation sites and 4 X on cation sites, in a cell of 48 formula units, as a film at +2% strain: the element X changes", "AlN with 4 Mg on cation sites and 4 Si on cation sites, in a cell of 48 formula units, as a film: the strain changes", "AlN with 4 X on cation sites and 4 Si on cation sites, in a cell of 48 formula units, as a film at +2% strain: the element X changes", "AlN with n Mg on cation sites and n Si on cation sites, in a cell of 48 formula units, as a film at +2% strain: the number n changes"], "method": "Plane-wave PAW DFT in our DFT code, at 0 K, in a neutral periodic cell of 48 formula units, Al40Mg4Si4N48, with a smooth cutoff centred at 570 eV (510 in HSE06). Structures were searched with the learned potential PET-MAD, and relaxed on the forces of r²SCAN+rVV10. The cations are in one fixed quasi-random arrangement. The film is a bulk cell with no surfaces, whose plane is held at this strain from the same composition's stress-free wurtzite phase (positive is tensile). Its height is free. Values in r²SCAN, PBEsol and LDA are each relaxed again in that functional, on its own lattice. Gaps are between the last filled and the first empty level on four k-points that include Γ, after a search for lower electronic states, and HSE06's are on the r²SCAN+rVV10 structures. Optical permittivities and Born charges are by perturbation theory, on k-points that our DFT code refines. The ions' harmonic response, the stiffness and the Berry phases are by finite differences on the k-point (¼, ¼, ¼).", "definitions": "Permittivities are relative and at fixed strain, stiffnesses are at fixed field, and piezoelectric constants are the proper ones. All are those of one domain, with no part from moving walls, hopping defects or a change of phase. Axis 3 is c, from a cation to the anion that it bonds along c, and the tensors are averaged about it. d33f = e33/C33 and e31f = e31 − e33·C13/C33 are a clamped film's, kt² = e33²/(e33² + ε₀·ε33·C33), and the sound speed is the longitudinal one at open circuit. Stiffnesses are the slopes of the stress in the strained state, and C13 is that of σ3. The effective polar frequency is that at which one vibration with all the Born charges' strength would give the ions' part of the permittivity. The shifts are means along axis 3, for a field or a strain along it, and linearity is tested only there. Coordinations are Hoppe's effective ones.", "known_errors": ["Mean errors of r²SCAN+rVV10 against measurements at room temperature, with marks that were set beforehand: undoped wurtzites' stiffness, 5% on 15 values (mark 10%); undoped wurtzites' piezoelectric constants, 17% on 6 values (mark 20%); undoped wurtzites' static permittivity, 8% on 5 values (mark 15%); AlScN's stiffness, 5% on 14 values (mark 10%) and 8% on 6 changes with doping (mark 50%); AlScN's piezoelectric constants e, 10% on 11 values (mark 20%) and 22% on 2 changes with doping (mark 50%); AlScN's piezoelectric constants d, 13% on 7 values (mark 30%); d33 in wurtzite alloys other than AlScN, 57% on 4 values (mark 30%), which misses; their gain in d33, 37% on 6 changes with doping (mark 50%); AlN alloys' coupling, 36% on 7 values (mark 30%) and 65% on 2 changes with doping (mark 50%), which misses; AlN alloys' sound speed, 6% on 5 values (mark 7%) and 20% on 3 changes with doping (mark 50%); AlN alloys' static permittivity, 19% on 8 values (mark 20%); wurtzites' optical permittivity, 12% on 11 values (mark 10%) and 37% on 5 changes with doping (mark 50%), which misses.", "For AlN and its alloys alone, the sizes were off by these amounts: static permittivity −35 to +15% (9 values); constants e −13 to +24% (14 values); constants d −22 to +28% (9 values); coupling −4 to +94% (7 values); stiffness −16 to +14% (19 values); optical permittivity −6 to −3% (3 values).", "Most alloys' measured values are films' or resonators', and laboratories differ by up to about half, so that error may not all be the method's. Strained films, GaN's piezoelectric constants and hosts other than AlN, GaN and ZnO weren't checked against measurements.", "Against denser k-meshes, in three alloys, the semilocal permittivities, stiffnesses and e33 moved by 0.2% at most, and the shears' e by under 2%.", "In 8 polar cells VASP, along our DFT code's patterns of shifts, differed on average by 12.6% in the ions' part of ε33, 1.2% in e33 and 0.3% in C33.", "In 12 nitride alloys, the standard deviation between two or three quasi-random arrangements was 0 to 8% in e33, 1 to 12% in d33f and 0 to 5% in ε33."], "phases": {"wurtzite": {"static_permittivity_33": {"r²SCAN+rVV10": 9.71, "r²SCAN": 9.72, "PBEsol": 10.47, "LDA": 10.2}, "static_permittivity_11": {"r²SCAN+rVV10": 8.34, "r²SCAN": 8.38, "PBEsol": 8.88, "LDA": 8.64}, "optical_permittivity_33": {"r²SCAN+rVV10": 4.44, "r²SCAN": 4.42, "PBEsol": 4.85, "LDA": 4.74}, "optical_permittivity_11": {"r²SCAN+rVV10": 4.28, "r²SCAN": 4.26, "PBEsol": 4.64, "LDA": 4.54}, "e33_C_per_m2": {"r²SCAN+rVV10": 1.91, "r²SCAN": 1.84, "PBEsol": 2.01, "LDA": 2.08}, "e31_C_per_m2": {"r²SCAN+rVV10": -0.48, "r²SCAN": -0.45, "PBEsol": -0.52, "LDA": -0.55}, "e15_C_per_m2": {"r²SCAN+rVV10": -0.18, "r²SCAN": -0.16, "PBEsol": -0.21, "LDA": -0.23}, "d33f_pm_per_V": {"r²SCAN+rVV10": 6.26, "r²SCAN": 6.03, "PBEsol": 7.26, "LDA": 7.22}, "e31f_C_per_m2": {"r²SCAN+rVV10": -1.13, "r²SCAN": -1.06, "PBEsol": -1.27, "LDA": -1.34}, "thickness_coupling_kt2_percent": {"r²SCAN+rVV10": 12.2, "r²SCAN": 11.4, "PBEsol": 13.6, "LDA": 14.3}, "C33_GPa": {"r²SCAN+rVV10": 305, "r²SCAN": 306, "PBEsol": 277, "LDA": 289}, "C11_GPa": {"r²SCAN+rVV10": 354, "r²SCAN": 352, "PBEsol": 328, "LDA": 345}, "C12_GPa": {"r²SCAN+rVV10": 108, "r²SCAN": 105, "PBEsol": 106, "LDA": 112}, "C13_GPa": {"r²SCAN+rVV10": 105, "r²SCAN": 102, "PBEsol": 104, "LDA": 110}, "C44_GPa": {"r²SCAN+rVV10": 124, "r²SCAN": 124, "PBEsol": 114, "LDA": 118}, "sound_speed_along_c_km_per_s": {"r²SCAN+rVV10": 10.47, "r²SCAN": 10.46, "PBEsol": 10.1, "LDA": 10.23}, "gap_eV": {"r²SCAN+rVV10": 3.84, "r²SCAN": 3.85, "PBEsol": 3.15, "LDA": 3.39, "HSE06": 4.61}, "lattice_constants_A": {"r²SCAN+rVV10": [3.171, 4.92], "r²SCAN": [3.175, 4.93], "PBEsol": [3.181, 4.926], "LDA": [3.156, 4.886]}, "what_explains_them_in_r²SCAN+rVV10": {"c_over_a": 1.551, "mean_u": 0.3874, "least_and_most_buckling_of_a_column_A": [0.45, 0.64], "volume_per_cation_site_A3": 21.43, "density_g_per_cm3": 3.166, "by_element": {"Al": {"coordination": 3.9, "bond_A": 1.904, "bader_charge_e": 2.5, "born_charge_11_33_e": [2.55, 2.72], "shift_against_N_pm_per_MV_per_cm": 0.24, "shift_against_N_pm_per_percent_of_strain": 1.1}, "Mg": {"coordination": 4.0, "bond_A": 2.049, "bader_charge_e": 1.7, "born_charge_11_33_e": [1.81, 1.98], "shift_against_N_pm_per_MV_per_cm": 0.24, "shift_against_N_pm_per_percent_of_strain": 1.34}, "Si": {"coordination": 3.9, "bond_A": 1.793, "bader_charge_e": 3.12, "born_charge_11_33_e": [3.09, 3.24], "shift_against_N_pm_per_MV_per_cm": 0.17, "shift_against_N_pm_per_percent_of_strain": 0.88}, "N": {"coordination": 3.8, "bond_A": 1.898, "bader_charge_e": -2.48, "born_charge_11_33_e": [-2.53, -2.7]}}, "mean_stress_in_the_plane_GPa": 8.5, "effective_polar_frequency_11_33_per_cm": [629, 589], "ions'_part_of_the_permittivity_33": {"linear": 5.27, "between fields of ±1 MV/cm": 5.27}, "with_the_ions_clamped": {"e33_C_per_m2": -0.31, "C33_GPa": 432}, "ions'_part_of_e33_C_per_m2": {"linear": 2.22, "between strains of ±0.5%": 2.22}}}}, "changes": {"from": "AlN with Mg on 8.33% of the cation sites and Si on 8.33% of the cation sites, as a (0001) film at 0% biaxial strain", "the wurtzite phase's static permittivity along c": {"r²SCAN+rVV10": 0.4, "r²SCAN": 0.38, "PBEsol": 0.48, "LDA": 0.47, "methods_agree_on_the_sign": "yes"}, "the wurtzite phase's e33, in C/m²": {"r²SCAN+rVV10": 0.42, "r²SCAN": 0.4, "PBEsol": 0.44, "LDA": 0.44, "methods_agree_on_the_sign": "yes"}, "the wurtzite phase's d33 with its plane clamped, in pm/V": {"r²SCAN+rVV10": 2.15, "r²SCAN": 2.06, "PBEsol": 2.56, "LDA": 2.54, "methods_agree_on_the_sign": "yes"}, "the wurtzite phase's thickness coupling kt², in %": {"r²SCAN+rVV10": 5.3, "r²SCAN": 4.9, "PBEsol": 5.9, "LDA": 6.1, "methods_agree_on_the_sign": "yes"}, "the wurtzite phase's C33, in GPa": {"r²SCAN+rVV10": -58, "r²SCAN": -56, "PBEsol": -57, "LDA": -60, "methods_agree_on_the_sign": "yes"}}, "r²SCAN+rVV10_structure_of_the_wurtzite_phase": {"cell_A": [[9.514, 0.0, 0.0], [0.0, 10.986, 0.0], [0.0, 0.0, 9.841]], "fractional_positions": {"Al": "0.9994 0.9983 0.9994; 0.1674 0.2492 0.9978; 0.0015 0.1676 0.2495; 0.1651 0.4145 0.2496; 0.0009 0.9992 0.5010; 0.1689 0.2492 0.5022; 0.9989 0.1672 0.7507; 0.1664 0.4154 0.7476; 0.0000 0.4989 0.9963; 0.1704 0.7487 0.9980; 0.9983 0.6642 0.2510; 0.1674 0.9178 0.2510; 0.0012 0.5022 0.5027; 0.1589 0.7523 0.5024; 0.9998 0.6681 0.7514; 0.1652 0.9174 0.7526; 0.3339 0.9975 0.9968; 0.5009 0.2528 0.9999; 0.3334 0.1674 0.2499; 0.4978 0.4166 0.2467; 0.4963 0.2481 0.5028; 0.3349 0.1627 0.7516; 0.3329 0.5022 0.0001; 0.4979 0.7457 0.9957; 0.5034 0.9209 0.2514; 0.5053 0.7521 0.5005; 0.4995 0.9151 0.7530; 0.8318 0.2538 0.9965; 0.6639 0.1676 0.2516; 0.6660 0.9991 0.5019; 0.8331 0.2474 0.5007; 0.6652 0.1678 0.7508; 0.8338 0.4182 0.7490; 0.6676 0.5009 0.9959; 0.8329 0.7498 0.9967; 0.8300 0.9207 0.2533; 0.6661 0.5011 0.5010; 0.8357 0.7524 0.5019; 0.6697 0.6681 0.7487; 0.8357 0.9167 0.7512", "Mg": "0.3329 0.9996 0.4999; 0.5003 0.4160 0.7486; 0.3330 0.6686 0.7458; 0.6675 0.0010 0.9941", "Si": "0.3333 0.6613 0.2524; 0.3306 0.4971 0.5014; 0.8357 0.4170 0.2530; 0.6693 0.6646 0.2540", "N": "0.9982 0.0001 0.1936; 0.1658 0.2521 0.1916; 0.0004 0.1689 0.4416; 0.1724 0.4227 0.4417; 0.9998 0.0033 0.6937; 0.1655 0.2492 0.6949; 0.9984 0.1679 0.9458; 0.1676 0.4175 0.9439; 0.9903 0.4944 0.1961; 0.1778 0.7409 0.1985; 0.9972 0.6640 0.4406; 0.1548 0.9098 0.4376; 0.0002 0.4998 0.6932; 0.1537 0.7558 0.6904; 0.0011 0.6646 0.9493; 0.1649 0.9148 0.9492; 0.3342 0.9988 0.1944; 0.5002 0.2528 0.1953; 0.3316 0.1790 0.4378; 0.4911 0.4249 0.4427; 0.3318 0.9974 0.7079; 0.4988 0.2390 0.6902; 0.3339 0.1677 0.9472; 0.4992 0.4213 0.9617; 0.3297 0.5076 0.1983; 0.5018 0.7321 0.2005; 0.3331 0.6562 0.4358; 0.5106 0.9093 0.4384; 0.3214 0.4950 0.6730; 0.5135 0.7529 0.6868; 0.3326 0.6641 0.9536; 0.4907 0.9066 0.9457; 0.6681 0.0031 0.2030; 0.8322 0.2641 0.1960; 0.6664 0.1697 0.4438; 0.8341 0.4169 0.4324; 0.6689 0.0003 0.6970; 0.8343 0.2528 0.6916; 0.6673 0.1812 0.9413; 0.8343 0.4199 0.9427; 0.6789 0.5047 0.2007; 0.8218 0.7444 0.1965; 0.6697 0.6646 0.4315; 0.8341 0.9166 0.4454; 0.6794 0.5063 0.6868; 0.8349 0.7498 0.6926; 0.6675 0.6655 0.9441; 0.8456 0.9091 0.9411"}}, "run_times": ["one phase's search with PET-MAD, and its r²SCAN+rVV10 relaxations in our DFT code, 2 runs (96 atoms): 131 to 219 s each on 8 vCPUs (AMD EPYC).", "one phase's r²SCAN+rVV10 relaxations in our DFT code as a clamped film, with starts and steps from PET-MAD (96 atoms): 101 s on 8 vCPUs (Intel Xeon).", "r²SCAN+rVV10 relaxations and responses to fields and strains, for 1 phase, in our DFT code (96 atoms): 903 s on 16 vCPUs (Intel Xeon).", "the phases relaxed again in r²SCAN, in our DFT code, with steps from PET-MAD (96 atoms): 65 s on 8 vCPUs (AMD EPYC).", "r²SCAN relaxations and responses to fields and strains, for 1 phase, in our DFT code (96 atoms): 469 s on 16 vCPUs (AMD EPYC).", "the phases relaxed again in PBEsol, in our DFT code, with steps from PET-MAD (96 atoms): 69 s on 8 vCPUs (Intel Xeon).", "PBEsol relaxations and responses to fields and strains, for 1 phase, in our DFT code (96 atoms): 338 s on 16 vCPUs (Intel Xeon).", "the phases relaxed again in LDA, in our DFT code, with steps from PET-MAD (96 atoms): 64 s on 8 vCPUs (Intel Xeon).", "LDA relaxations and responses to fields and strains, for 1 phase, in our DFT code (96 atoms): 421 s on 16 vCPUs (AMD EPYC).", "HSE06 single points in our DFT code, with a search for lower electronic states (96 atoms): 11 s on one H100."]}